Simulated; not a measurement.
{"formula": "Y6Au5", "space_group": "Immm", "property": "Mössbauer parameters", "of": {"nucleus": "197Au"}, "method": {"name": "r²SCAN", "program": "dft", "known_error": "Those of linear gold(I) were 11 to 38% too small, and those of square-planar gold(III) up to 1.9 mm/s off, most of all where the measured one is near zero."}, "notes": ["Spin–orbit coupling is left out, which can move the gradients at and beside Au. In our tests it moved some heavy elements' by next to nothing, and Bi's in Bi₂Se₃ by over half.", "The line was fitted to shifts from −1.47 to +2.45 mm/s, so one outside that range may be further off."], "caution": "Some of these results are doubtful; see the notes after them.", "structure": {"cell": {"a": 5.026, "b": 7.163, "c": 15.102}, "sites": [["Y", "4g", 0, 0.249, 0], ["Y", "8l", 0, 0.2503, 0.3349], ["Au", "2b", 0, 0.5, 0.5], ["Au", "4i", 0, 0, 0.1723], ["Au", "4j", 0.5, 0, 0.3395]], "relaxed_in": "r²SCAN", "starting_structure": "a calculated one from the Alexandria database"}, "values": {"sites": {"Au1": {"isomer_shift_mm_per_s": null, "quadrupole_splitting_mm_per_s": -2.36, "Vzz_1e21_V_per_m2": -21.7, "asymmetry": 0.41, "Vzz_axis": "along b"}, "Au2": {"isomer_shift_mm_per_s": null, "quadrupole_splitting_mm_per_s": -0.1}, "Au3": {"isomer_shift_mm_per_s": null, "quadrupole_splitting_mm_per_s": 0.65, "Vzz_1e21_V_per_m2": 6.16, "asymmetry": 0.07, "Vzz_axis": "along b"}}}, "ground_state": {"method": "r²SCAN", "program": "dft", "energy_above_hull_meV_per_atom": 80, "magnetic_order": "none"}, "notes_on_the_results": {"notes": ["The parameters are for atoms at rest. Velocities are for the γ ray of 77.3 keV. The splitting has the sign of eQVzz, for the ground level's tabulated quadrupole moment Q of +547 mb (Stone, IAEA, INDC(NDS)-0833, 2021). A site's number counts its element's sites in the structure's order.", "At Au1 the isomer shift comes out as +6.39 mm/s.", "At Au2 the isomer shift comes out as +6.42 mm/s.", "At Au2, a coarser mesh of k-points changes the quadrupole splitting by 0.04 mm/s.", "So its gradient, in 10²¹ V/m², isn't given as a value: Vzz = −0.90 along a and η = 0.", "At Au3 the isomer shift comes out as +6.30 mm/s.", "By Löwdin's projections in the DFT code, Au1's d orbitals hold 9.57 electrons, and dxy + dx²−y² − (dxz + dyz)/2 − dz² is +0.03, with z along the axis of Vzz; Au2's d orbitals hold 9.59 electrons, and dxy + dx²−y² − (dxz + dyz)/2 − dz² is 0.00, with z along the axis of Vzz; Au3's d orbitals hold 9.57 electrons, and dxy + dx²−y² − (dxz + dyz)/2 − dz² is −0.01, with z along the axis of Vzz. These counts move charge from anions to cations, so they compare only between sites with like neighbours, and to about 0.03 electron. A positive imbalance makes Vzz more positive, but uneven p orbitals, which aren't counted, often outweigh it.", "The isomer shift is against a source in Pt, from the density at the nucleus by a straight line that is fitted to the measured shifts of 12 sites. It misses those by nearly a fifth of their range, so the shift isn't given as a value."]}, "run_times": {"this_property": ["r²SCAN single point with electric field gradients (11 atoms, 648 k-points): 52 s on 4 vCPUs (Intel Xeon).", "r²SCAN single point with electric field gradients on a coarser k-mesh as a check (11 atoms, 320 k-points): 44 s on 4 vCPUs (Intel Xeon).", "r²SCAN single point (11 atoms, 320 k-points): 73 s on 4 vCPUs (Intel Xeon).", "Together these used 11 vCPU-minutes."]}}